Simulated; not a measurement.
{"series": "Responses to fields and strains: HfO2 with 2 X on cation sites and 3 anion vacancies, in a cell of 32 formula units, stress-free", "what_changes": "the element X", "about": "These values are gathered from the members' own records, and the series may have further members that aren't given here. A pair of members is compared in the methods that have both. The methods disagree on it if two put it in opposite orders, each by more than any stated margin, and it's otherwise too close to tell if one is within that margin. Signs are counted likewise. A percentage is null where the mean size is within the margin. Agreement between methods doesn't show that they're right.", "quantities": [{"quantity": "the polar phase's mean static permittivity", "methods_and_checks": ["DFT, for one domain at 0 K, from structures that the learned potential PET-MAD proposed. Each functional has its own relaxations. Against measurements, the static permittivity of stress-free cells in r²SCAN+rVV10 had errors of −31 to +145% (8 values) in HfO2 and its alloys and −11 to +27% (6 values) in ZrO2 and its alloys."], "members": [{"member": "Li", "note": "Its own record lists a doubt. In r²SCAN the polar cell would deform if it were wholly free, so its permittivity is only that of a held cell.", "r²SCAN+rVV10": 23.7, "PBEsol": 25.7, "LDA": 23.6, "HSE06": 22.9}, {"member": "Na", "note": "In LDA and HSE06 the polar cell lies 25% of the way from the pure phase to the tetragonal phase, so its piezoelectric constants can be far from an undistorted one's.", "r²SCAN+rVV10": 24.1, "r²SCAN": 24.2, "PBEsol": 25.0, "LDA": 27.5, "HSE06": 23.6}, {"member": "K", "note": "In every method the polar cell lies 32 to 33% of the way from the pure phase to the antipolar phase, so its piezoelectric constants can be far from an undistorted one's.", "r²SCAN+rVV10": 22.0, "r²SCAN": 23.2, "PBEsol": 23.8, "LDA": 22.4}, {"member": "Ag", "r²SCAN+rVV10": 22.6, "r²SCAN": 22.3, "PBEsol": 23.3, "LDA": 24.2, "HSE06": 22.5}]}, {"quantity": "the polar phase's e33, in C/m²", "methods_and_checks": ["DFT, for one domain at 0 K, from structures that the learned potential PET-MAD proposed. Each functional has its own relaxations. Signs are for an axis along the polarisation, as counted from the fluorite structure. This quantity wasn't checked against measurements in HfO2 or ZrO2."], "members": [{"member": "Li", "note": "Its own record lists a doubt. In r²SCAN the polar cell would deform if it were wholly free.", "PBEsol": -0.52, "LDA": -0.38}, {"member": "Na", "note": "In LDA and HSE06 the polar cell lies 25% of the way from the pure phase to the tetragonal phase, so its piezoelectric constants can be far from an undistorted one's.", "r²SCAN": -0.07, "LDA": 0.74, "HSE06": 0.0}, {"member": "K", "note": "In every method the polar cell lies 32 to 33% of the way from the pure phase to the antipolar phase, so its piezoelectric constants can be far from an undistorted one's.", "r²SCAN": -1.37, "PBEsol": -1.25, "LDA": -1.12}, {"member": "Ag", "r²SCAN": -0.7, "PBEsol": -0.76, "LDA": -0.76, "HSE06": -0.64}]}, {"quantity": "the polar phase's d33 with its plane clamped, in pm/V", "methods_and_checks": ["DFT, for one domain at 0 K, from structures that the learned potential PET-MAD proposed. Each functional has its own relaxations. Signs are for an axis along the polarisation, as counted from the fluorite structure. This quantity wasn't checked against measurements in HfO2 or ZrO2."], "members": [{"member": "Li", "note": "Its own record lists a doubt. In r²SCAN the polar cell would deform if it were wholly free. The polar phase's softest strain has a modulus of 49 GPa in r²SCAN+rVV10, 35 GPa in PBEsol, 66 GPa in LDA and 57 GPa in HSE06, so the constants d that involve it are uncertain.", "PBEsol": -1.15, "LDA": -0.86, "HSE06": -1.06}, {"member": "Na", "note": "In LDA and HSE06 the polar cell lies 25% of the way from the pure phase to the tetragonal phase, so its piezoelectric constants can be far from an undistorted one's.", "r²SCAN": 0.05, "PBEsol": -0.04, "LDA": 2.09, "HSE06": 0.13}, {"member": "K", "note": "In every method the polar cell lies 32 to 33% of the way from the pure phase to the antipolar phase, so its piezoelectric constants can be far from an undistorted one's.", "r²SCAN": -3.96, "PBEsol": -3.71, "LDA": -3.12}, {"member": "Ag", "note": "Its own record lists a doubt. The polar phase's softest strain has a modulus of 48 GPa in r²SCAN+rVV10, 59 GPa in r²SCAN, 52 GPa in PBEsol, 21 GPa in LDA and 46 GPa in HSE06, so the constants d that involve it are uncertain.", "r²SCAN": -1.69, "PBEsol": -1.91, "LDA": -1.33, "HSE06": -1.42}]}, {"quantity": "the tetragonal phase's mean static permittivity", "methods_and_checks": ["DFT, for one domain at 0 K, from structures that the learned potential PET-MAD proposed. Each functional has its own relaxations. Against measurements, the static permittivity of stress-free cells in r²SCAN+rVV10 had errors of −31 to +145% (8 values) in HfO2 and its alloys and −11 to +27% (6 values) in ZrO2 and its alloys."], "members": [{"member": "Li", "note": "In every method the tetragonal cell has distorted with the cell's own period, and only 48% of the Hf and Zr that could have eight bonds keep them. That can halve its permittivity.", "r²SCAN+rVV10": 34.3, "r²SCAN": 27.9, "PBEsol": 28.6, "LDA": 34.4, "HSE06": 28.1}, {"member": "Na", "note": "In every method the tetragonal cell has distorted with the cell's own period, and only 27 to 48% of the Hf and Zr that could have eight bonds keep them. That can halve its permittivity.", "r²SCAN": 27.9, "PBEsol": 27.3, "HSE06": 26.6}, {"member": "K", "note": "In every method the tetragonal cell has distorted with the cell's own period, and only 32 to 43% of the Hf and Zr that could have eight bonds keep them. That can halve its permittivity. In r²SCAN+rVV10 the tetragonal cell would deform if it were wholly free, so its permittivity is only that of a held cell. The other methods weren't tested for that.", "PBEsol": 44.4, "LDA": 28.9, "HSE06": 33.6}, {"member": "Ag", "note": "In every method the tetragonal cell has distorted with the cell's own period, and only 27 to 48% of the Hf and Zr that could have eight bonds keep them. That can halve its permittivity.", "r²SCAN+rVV10": 26.8, "r²SCAN": 30.2, "PBEsol": 27.6, "LDA": 25.5, "HSE06": 27.2}]}, {"quantity": "the monoclinic phase's mean static permittivity", "methods_and_checks": ["DFT, for one domain at 0 K, from structures that the learned potential PET-MAD proposed. Each functional has its own relaxations. Against measurements, the static permittivity of stress-free cells in r²SCAN+rVV10 had errors of −31 to +145% (8 values) in HfO2 and its alloys and −11 to +27% (6 values) in ZrO2 and its alloys."], "members": [{"member": "Li", "r²SCAN+rVV10": 16.3, "r²SCAN": 16.7, "PBEsol": 17.2, "LDA": 16.4, "HSE06": 16.2}, {"member": "Na", "r²SCAN+rVV10": 16.4, "r²SCAN": 16.8, "PBEsol": 17.4, "LDA": 16.5, "HSE06": 16.3}, {"member": "K", "r²SCAN+rVV10": 16.7, "r²SCAN": 17.2, "PBEsol": 17.8, "LDA": 16.9, "HSE06": 16.8}, {"member": "Ag", "r²SCAN+rVV10": 16.7, "r²SCAN": 17.1, "PBEsol": 17.6, "LDA": 16.8, "HSE06": 16.5}], "agreement": {"margin": 0.2, "all methods": {"on_each_member's_sign": {"agree": 4, "disagree": 0}, "on_each_pair's_order": {"agree": 3, "disagree": 0, "too_close_to_tell": 3}}, "r²SCAN against r²SCAN+rVV10": {"on_each_member's_sign": {"agree": 4, "disagree": 0}, "on_each_pair's_order": {"agree": 4, "disagree": 0, "too_close_to_tell": 2}, "mean_difference": 0.425, "mean_absolute_difference_as_percent_of_the_mean_size": 2.6, "mean_absolute_difference_in_changes_between_members_as_percent_of_their_mean_size": 20.0}, "PBEsol against r²SCAN+rVV10": {"on_each_member's_sign": {"agree": 4, "disagree": 0}, "on_each_pair's_order": {"agree": 3, "disagree": 0, "too_close_to_tell": 3}, "mean_difference": 0.975, "mean_absolute_difference_as_percent_of_the_mean_size": 5.9, "mean_absolute_difference_in_changes_between_members_as_percent_of_their_mean_size": 46.7}, "LDA against r²SCAN+rVV10": {"on_each_member's_sign": {"agree": 4, "disagree": 0}, "on_each_pair's_order": {"agree": 4, "disagree": 0, "too_close_to_tell": 2}, "mean_difference": 0.125, "mean_absolute_difference_as_percent_of_the_mean_size": 0.8, "mean_absolute_difference_in_changes_between_members_as_percent_of_their_mean_size": 20.0}, "HSE06 against r²SCAN+rVV10": {"on_each_member's_sign": {"agree": 4, "disagree": 0}, "on_each_pair's_order": {"agree": 3, "disagree": 0, "too_close_to_tell": 3}, "mean_difference": -0.075, "mean_absolute_difference_as_percent_of_the_mean_size": 0.8, "mean_absolute_difference_in_changes_between_members_as_percent_of_their_mean_size": 60.0}}}]}